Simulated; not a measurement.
{"formula": "YInO3", "space_group": "Pnma", "property": "surface energy and band edges", "of": {"face": "(1 0 0)", "termination": "2 O, with YO at 0.72 Å beneath it as cut"}, "method": {"name": "r²SCAN on a slab, with HSE06 for the band edges that are marked so", "program": "dft", "known_error": "In our tests on ten faces, ionisation energies were on average 0.4 eV off in HSE06 and 0.8 in r²SCAN, and up to 1.1 and 1.7 too low (MgO), and seven faces' affinities 0.3 and 0.4 eV off on average, and up to 0.9 and 1.2; the surface energy is untested."}, "notes": ["The band edges are the crystal's own, and leave out the face's states in the gap.", "The cut breaks 13.5 Y–O (2.31 to 2.56 Å) and 9.0 In–O (2.15 Å) bonds per nm², for the two new faces together.", "The slab is bare and stoichiometric. A learned potential (PET-OMat) chose its cut and starting positions, from which r²SCAN relaxed it, with its middle held. A reconstruction may have been missed.", "The remaining notes are on the crystal's structure and ground state.", "The gap in r²SCAN is typically 20 to 30% too narrow, by our tests."], "caution": "The crystal's structure or ground state is in some doubt; see the notes after the results.", "structure": {"cell": {"a": 5.808, "b": 8.118, "c": 5.484}, "sites": [["Y", "4c", 0.0649, 0.25, 0.477], ["In", "4a", 0, 0, 0], ["O", "4c", 0.4309, 0.25, 0.6431], ["O", "8d", 0.1914, 0.5745, 0.6873]], "relaxed_in": "r²SCAN", "starting_structure": "a calculated one from the Materials Cloud three-dimensional crystals database, as copied in the data set Massive Atomic Diversity", "slab": {"atoms": 60, "thickness_A": 17.4, "surface_cell": {"a": 5.48, "b": 8.12, "gamma": 90.0}}}, "values": {"surface_energy_J_per_m2": 1.39, "ionisation_energy_eV": 6.24, "electron_affinity_eV": 2.81, "ionisation_energy_hse06_eV": 6.82, "electron_affinity_hse06_eV": 2.54, "gap_at_face_eV": 2.51, "filled_surface_states_above_valence_top_eV": 0.17, "empty_surface_states_below_conduction_bottom_eV": 0.75, "tensile_surface_stress_averaged_over_directions_N_per_m": 1.0, "outer_atoms_move_out_from_slab_middle_A": {"O": -0.31}}, "ground_state": {"method": "r²SCAN", "program": "dft", "energy_above_hull_meV_per_atom": 44, "magnetic_order": "none"}, "notes_on_the_results": {"notes": ["The remaining notes are on the crystal's structure and ground state.", "Another structure of this formula, a measured one (COD 4031663) in space group P6_3cm, lies 40 meV per atom below the crystal."]}, "run_times": {"this_property": ["The learned potential PET-OMat, first guess at the structure, which DFT may not use (20 atoms): 13 s on 4 vCPUs (AMD EPYC).", "The learned potential PET-OMat, screening and relaxations of candidate slabs, 3 runs (at most 128 atoms): from 3.3 min (1 face) to 12 min (13 faces) on 16 vCPUs (AMD EPYC), summing to 19 min.", "r²SCAN relaxation in a fixed cell, 8 runs (6 k-points, cell with vacuum): from 19 s (40 atoms, 4 steps) to 85 s (120 atoms, 7 steps) on 16 vCPUs (AMD EPYC), summing to 4.8 min.", "r²SCAN single point, 7 runs (cell with vacuum): from 18 s (80 atoms, 4 k-points) to 43 s (120 atoms, 6 k-points) on 16 vCPUs (AMD EPYC), summing to 3.4 min.", "r²SCAN single point, 8 runs: from 14 s (20 atoms, 60 k-points) to 77 s (40 atoms, 12 k-points, cell with vacuum) on 4 vCPUs (Intel Xeon), summing to 5.9 min.", "r²SCAN single point with band energies, 4 runs (cell with vacuum): from 57 s (60 atoms, 12 k-points, bands at 22 k-points) to 86 s (120 atoms, 6 k-points, bands at 17 k-points) on 16 vCPUs (AMD EPYC), summing to 4.5 min.", "r²SCAN single point with band energies, 2 runs (20 atoms, bands at 1 k-point): 5 s (24 k-points) and 5 s (36 k-points) on 4 vCPUs (AMD EPYC).", "HSE06 single point with band energies (20 atoms, 24 k-points, bands at 1 k-point): 18 s on 16 vCPUs (AMD EPYC).", "HSE06 single point (80 atoms, 4 k-points, cell with vacuum): 38 min on 32 vCPUs (AMD EPYC).", "HSE06 single point, 3 runs (40 atoms, 6 k-points, cell with vacuum): 4.9 to 7.4 min each on 16 vCPUs (AMD EPYC), summing to 19 min.", "Together these used 35 vCPU-hours.", "These runs were for 4 cuts of its faces together."]}}